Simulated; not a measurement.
{"formula": "V2O3", "space_group": "R-3c", "property": "sound speeds, the Debye temperature, and rough estimates of the thermal conductivity", "method": {"name": "Christoffel's equation for sound, starting from the crystal as relaxed in r²SCAN+rVV10", "program": "dft", "run_in": "r²SCAN+rVV10", "by_quantity": ["Debye temperature, longitudinal speed of sound, transverse speed of sound: r²SCAN+rVV10, from the elastic constants"], "in_general": "The elastic constants, from strained cells in the ground state's own method, give the speeds and the Debye temperature. Cahill's model gives the conductivity of a glass, and Slack's formula a rough one for the crystal, with no scattering calculated and the anharmonicity guessed from Poisson's ratio. In our test on 51 measured crystals, with r²SCAN's elastic constants, Slack's was typically off by a factor of 2.6, either way. The ground state's own program gives the stresses. Our own scripts fit the elastic constants to them, and apply the published formulas.", "caveats": ["The ground state's runs didn't search the filling of the open d or f shell, so a state of lower energy, perhaps with a gap, may have been missed."]}, "values": {"longitudinal_sound_speed_of_a_polycrystal_in_km/s": 8.11, "shear_sound_speed_of_a_polycrystal_in_km/s": 4.27, "Debye_mean_of_the_sound_speeds_in_km/s": 4.75, "highest_sound_speed_in_any_direction_in_km/s": 8.6, "lowest_sound_speed_in_any_direction_in_km/s": 3.89, "acoustic_impedance_of_a_polycrystal_in_MRayl": 41.1, "Debye_temperature_from_the_elastic_constants_in_K": 661, "least_lattice_thermal_conductivity_at_300_K_by_Cahill's_model_in_W/(m_K)": 1.48, "lattice_thermal_conductivity_at_300_K_by_Slack's_formula_in_W/(m_K)": null}, "structure": {"cell": {"a": 4.941, "c": 13.938}, "sites": [["V", "12c", 0, 0, 0.1542], ["O", "18e", 0.3133, 0, 0.25]], "relaxed_in": "r²SCAN+rVV10", "starting_structure": "a measured one from the Crystallography Open Database"}, "notes_on_the_results": {"notes": ["Sound, from the elastic constants by the DFT code's r²SCAN+rVV10: in a polycrystal 8.11 km/s lengthwise and 4.27 in shear, from a bulk modulus of 210 GPa, a shear modulus of 92.3 GPa and a density of 5.07 g/cm³. Its acoustic impedance is 41.1 MRayl.", "The three waves' speeds in km/s are 7.83, 4.79 and 3.89 along a; 8.53, 4.47 and 4.47 along c. Over all directions they range from 3.89 to 8.60.", "Debye temperature: 661 K, from a mean speed of 4.75 km/s, which is over the single crystal's directions and weights the slowest waves most.", "Cahill's model gives 1.48 W/(m K) at 300 K for the conductivity that its lattice would have as a glass, which is roughly the least that it could have.", "In r²SCAN+rVV10 it is a metal, whose electrons carry and scatter heat, so Slack's estimate is left out."]}, "run_times": {"this_calculation": ["r²SCAN+rVV10 relaxation in a fixed cell for the elastic constants, 9 runs (20 atoms, 770 k-points, spin-polarised): from 5.2 min (3 steps) to 26 min (8 steps) on 16 vCPUs, summing to 1.7 h."]}}